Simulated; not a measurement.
{"formula": "PdSe2S4Cl2", "space_group": "P-1", "property": "refractive index and optical absorption", "method": {"name": "r²SCAN+rVV10 by independent particles, moved to HSE06's gap, without excitons, local fields, phonons or spin–orbit coupling", "program": "dft", "known_error": "In our tests on 54 crystals with direct gaps over 1.2 eV, it missed the refractive index measured below the gap by 3% on average, while Abbe numbers were about a quarter too high, and absorption near the edge was often only half the measured."}, "notes": ["Local fields would lower the index and the absorption most for light polarised perpendicular to its chains.", "The onsets share the error of HSE06's gap. We have no test on such crystals, and in our tests on nine compounds of Pd, Pt or Ir without moments, none an oxide, fluoride or chloride, HSE06 missed the measured gap by 0.3 eV on average, either way.", "Coordinates of k are in the reciprocal axes of the conventional cell.", "The remaining notes are on the crystal's structure and ground state.", "In our tests on compounds of Rh, Ir, Pd, Pt or Au with oxygen or a halogen, the gap in r²SCAN+rVV10 was typically 30 to 50% narrower than HSE06's, which may itself be too wide."], "structure": {"cell": {"a": 4.241, "b": 7.354, "c": 7.754, "alpha": 65.55, "beta": 81.02, "gamma": 86.11}, "sites": [["Pd", "1a", 0, 0, 0], ["Se", "2i", 0.2001, 0.7398, 0.2716], ["S", "2i", 0.0275, 0.5223, 0.7461], ["S", "2i", 0.1296, 0.2435, 0.4759], ["Cl", "2i", 0.3689, 0.8722, 0.8258]], "relaxed_in": "r²SCAN+rVV10", "starting_structure": "a calculated one from the Open Quantum Materials Database"}, "values": {"refractive_index_at_long_wavelengths": 2.48, "electronic_permittivity": 6.15, "refractive_index_at_589_nm": 2.71, "refractive_index_at_589_nm_by_polarisation": {"at 9° from a": 2.32, "at 34° from c": 2.69, "at 56° from b": 3.07}, "birefringence_at_long_wavelengths": 0.582, "birefringence_at_589_nm": 0.741, "abbe_number": null, "onset_of_direct_absorption_at_1_per_μm_eV": 2.39, "onset_above_band_gap_eV": 0.09, "onset_of_direct_absorption_at_10_per_μm_eV": 3.16, "direct_absorption_at_589_nm_per_μm": 0, "efficiency_of_an_ideal_solar_cell_0.5_μm_thick_by_direct_absorption_percent": 14.1}, "ground_state": {"method": "r²SCAN+rVV10", "program": "dft", "energy_above_hull_meV_per_atom": 34, "magnetic_order": "none"}, "notes_on_the_results": {"notes": ["Every transition is moved up by 0.82 eV, which makes the least direct gap 2.30 eV, as in HSE06. That is also its band gap.", "The transition across r²SCAN+rVV10's least direct gap, at the zone-boundary point k = (0.5, 0.5, 0.5), is forbidden or nearly so: its Kane energy 2|p|²/m is under 0.01 eV. The first transition at that point whose mean Kane energy is 1 eV or more lies 0.92 eV higher.", "Some polarisation reaches 1 per μm at 2.33 eV, and at 2.69 eV all of them do, a spread of 0.36 eV. The first polarisation lies at 38° from a and the last at 28° from b, 80° apart.", "Up to 9 eV, the mean ε₂, smoothed by 0.1 eV, has peaks of 9.5 at 4.8 eV and 5.1 at 8.5 eV.", "The mean index rises by 0.2286 from 656 to 486 nm, for an Abbe number of 7.5, which doesn't count, since the crystal absorbs at or near those wavelengths.", "Sunlight (AM1.5G) offers 9.0 mA/cm² above the band gap of 2.30 eV, of which a film 500 nm thick on a mirror, with no reflection at its front, absorbs 7.7. With only the radiative loss of a perfect absorber with that gap, a film's efficiency would be 14.1%."]}, "run_times": {"this_property": ["HSE06 single point with band energies (9 atoms, 72 k-points, bands at 5 k-points): 35 s on 16 vCPUs (Intel Xeon).", "r²SCAN+rVV10 single point with independent-particle optics (9 atoms, 96 k-points, 90 bands, k·p interpolation between the k-points): 98 s on 4 vCPUs (Intel Xeon).", "r²SCAN+rVV10 single point with independent-particle optics (9 atoms, 96 k-points, 1 k-point for the optics, 19 empty bands): 55 s on 4 vCPUs (Intel Xeon).", "Together these used 20 vCPU-minutes."]}}